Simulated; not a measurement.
{"formula": "Tl2Sn3Te4", "space_group": "C2/m", "property": "relaxed structure and formation energy", "method": {"name": "r²SCAN+rVV10", "program": "our DFT code"}, "notes": ["A learned potential took the relaxation's first steps, and DFT finished it. No distortion of lower symmetry was looked for, except any that an order of spins or orbitals brings, so the crystal may be unstable against one.", "The values with spin–orbit coupling rest on a further run, with no atom moved. All the others leave it out. In our tests on six compounds, our DFT code and VASP differed by 0.01 eV per atom on average in the coupling's effect on the formation energy.", "The hull is built from a list of measured and predicted phases of these elements, in the same method. Most of those were relaxed by a learned potential and then loosely by DFT, which in a few left the potential's cell as it was.", "Without spin–orbit coupling, which lowers free atoms of Tl, Pb, Bi and Po, the cohesive energy is too high.", "A label such as Sn1 counts that element's sites, in the structure's order.", "The formation energy is relative to hcp Tl, grey Sn and trigonal Te.", "Our list of phases has no other structure of this formula, so none was compared."], "caution": "Some of these results are doubtful; see the notes after them.", "structure": {"cell": {"a": 14.443, "b": 4.523, "c": 10.586, "beta": 117.08}, "sites": [["Tl", "4i", 0.4158, 0, 0.5799], ["Sn", "2a", 0, 0, 0], ["Sn", "4i", 0.2121, 0, 0.7939], ["Te", "4i", 0.1834, 0, 0.3027], ["Te", "4i", 0.3842, 0, 0.0806]], "relaxed_in": "r²SCAN+rVV10", "before_relaxation": {"source": "a calculated one from the Alexandria database", "space_group": "C2/m", "cell": {"a": 14.885, "b": 4.586, "c": 10.702, "beta": 115.59}, "sites": [["Tl", "4i", 0.4065, 0, 0.5725], ["Sn", "2a", 0, 0, 0], ["Sn", "4i", 0.2244, 0, 0.8122], ["Te", "4i", 0.1806, 0, 0.2966], ["Te", "4i", 0.3901, 0, 0.0922]]}}, "values": {"formation_energy_eV_per_atom": -0.263, "energy_above_hull_meV_per_atom": 42, "cohesive_energy_eV_per_atom": 3.05, "band_gap_eV": 0.0, "states_at_fermi_level_per_eV_per_atom": 0.018, "unenhanced_sommerfeld_coefficient_mJ_per_K2_per_mol_of_atoms": 0.04, "density_g_per_cm3": 6.88, "volume_Å3_per_atom": 34.21, "magnetic_order": "none", "formation_energy_with_spin_orbit_eV_per_atom": -0.234, "band_gap_with_spin_orbit_eV": 0.0, "states_at_fermi_level_with_spin_orbit_per_eV_per_atom": 0.03, "dimensions_of_bonding": 3, "is_polar": false, "nearest_neighbours_Å": {"Sn–Te": 2.92, "Tl–Te": 3.21}, "neighbours": {"Tl": "4 Te (2 at 3.21, 1 at 3.30 and 1 at 3.44 Å) and 1 Tl at 3.54 Å [TlTe₄, all to one side, with angles of 84, 85, 89 and 164°]", "Sn1": "6 Te (2 at 3.09 and 4 at 3.15 Å) [SnTe₆ octahedron]", "Sn2": "5 Te (1 at 2.92, 2 at 3.14 and 2 at 3.24 Å) [SnTe₅ square pyramid]", "Te1": "3 Sn (1 at 3.09 and 2 at 3.14 Å) and 3 Tl (2 at 3.21 and 1 at 3.30 Å)", "Te2": "5 Sn (1 at 2.92, 2 at 3.15 and 2 at 3.24 Å) and 1 Tl at 3.44 Å"}, "lowest_mixture_of_other_formulas": [{"formula": "SnTe", "space_group": "Fm-3m", "share_of_atoms": 0.556, "formation_energy_eV_per_atom": -0.283, "structure_is_from": "the Materials Project"}, {"formula": "Tl4SnTe3", "space_group": "I4/mcm", "share_of_atoms": 0.444, "formation_energy_eV_per_atom": -0.332, "structure_is_from": "the Materials Project"}], "energy_above_that_mixture_meV_per_atom": 42}, "notes_on_the_results": {"notes": ["The states at the Fermi level are averaged over about 0.1 eV. The mesh of k-points doesn't resolve so few, so they and the Sommerfeld coefficient are only rough.", "Through its 4 Te, Tl shares edges with 2 Tl and 3 Sn, and corners with 2 Tl (Tl–Te–Tl 89°) and 8 Sn. Through its 6 Te, Sn1 shares edges with 4 Tl and 8 Sn, and corners with 2 Tl and 4 Sn (Sn–Te–Sn 172°). Through its 5 Te, Sn2 shares edges with 1 Tl and 7 Sn, and corners with 7 Tl and 2 Sn (Sn–Te–Sn 172°).", "No moments survive from a start with parallel spins.", "It has no gap, as the valence and conduction bands overlap, by at least 0.03 eV.", "With spin–orbit coupling it has no gap, as the valence and conduction bands overlap by at least 0.13 eV. Without it there is none, as they overlap by at least 0.03 eV. The two overlaps come from different k-points, so a change in them needn't all be the coupling's.", "Its bands, in r²SCAN+rVV10, touch or overlap only slightly, and that functional can close a real gap."], "on_the_method": {"known_error": "On compounds with a large volume per atom in our tests, it missed measured formation enthalpies by 0.06 eV per atom and volumes by 1.7% on average. Its competing phases and elements may have used any of our builds. Put on one zero, their energies agreed within 0.13 meV per atom in nine of ten, but about one magnetic run in fifty ended in another state."}}, "run_times": {"relaxation_and_ground_state": ["The learned potential PET-MAD, first guess at the structure, which DFT may not use (9 atoms): 11 s on 4 vCPUs (Intel Xeon).", "Our DFT code, r²SCAN+rVV10 single point, 3 runs (9 atoms): from 8 s (48 k-points, light settings) to 26 s (30 k-points, spin-polarised) on 4 vCPUs (Intel Xeon), summing to 46 s.", "Our DFT code, r²SCAN+rVV10 relaxation, 3 runs (9 atoms): from 9 s (120 k-points, 4 steps) to 26 s (288 k-points, 4 steps) on 16 vCPUs (Intel Xeon), summing to 56 s.", "Our DFT code, r²SCAN+rVV10 single point with band energies, 3 runs (9 atoms, 144 k-points): from 13 s (bands at 45 k-points) to 21 s (bands at 232 k-points) on 16 vCPUs (Intel Xeon), summing to 50 s.", "Our DFT code, r²SCAN+rVV10 single point with density of states (9 atoms, 81 k-points, 648-point k-mesh for the density of states): 22 s on 16 vCPUs (Intel Xeon).", "Our DFT code, r²SCAN+rVV10+SOC single point with density of states (9 atoms, 81 k-points, 648-point k-mesh for the density of states): 4.4 min on 16 vCPUs (Intel Xeon).", "Our DFT code, r²SCAN+rVV10+SOC single point with band energies (9 atoms, 81 k-points, bands at 10 k-points): 18 s on 16 vCPUs (Intel Xeon).", "Together these used 1.9 vCPU-hours."]}}